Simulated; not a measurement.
{"formula": "CaPdN", "space_group": "P4_2/mmc", "property": "Bader charges", "method": {"name": "r²SCAN, with Bader's analysis of the density", "program": "our DFT code", "known_error": "In our tests on over 100 crystals, our DFT code's and VASP's mean charges of an element differed by 0.01 e in the median, and by about 0.3 e at most, in perchlorates, where our DFT code's match a calculation with all the electrons."}, "notes": ["A Bader charge is not an oxidation state: in a salt it's usually smaller, and in an alloy it also counts how the atoms share the space.", "Our own script averages the atoms' charges, and gives any maximum of the density on a bond between two like atoms of a non-metal or metalloid to those atoms.", "Electrons between the atoms, as in an electride, count as an atom's unless the density has a maximum there."], "values": {"mean_charges_e": {"Ca": 1.47, "Pd": -0.1, "N": -1.37}, "mean_basin_volumes_Å3": {"Ca": 13.0, "Pd": 23.2, "N": 13.7}}, "structure": {"cell": {"a": 3.814, "c": 6.862}, "sites": [["Ca", "2e", 0, 0, 0.25], ["Pd", "2b", 0.5, 0.5, 0], ["N", "2c", 0, 0.5, 0]], "relaxed_in": "r²SCAN", "starting_structure": "a calculated one from the Alexandria database"}, "ground_state": {"method": "r²SCAN", "program": "our DFT code", "energy_above_hull_meV_per_atom": 54, "magnetic_order": "none"}, "run_times": {"this_property": ["Our DFT code, r²SCAN single point with Bader charges (6 atoms, 810 k-points): 7 s on 4 vCPUs (AMD EPYC)."]}}